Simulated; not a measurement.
{"formula": "MoFeNi6", "space_group": "P4/mmm", "property": "Bader charges", "method": {"name": "r²SCAN, with Bader's analysis of the density", "program": "our DFT code", "known_error": "In our tests on over 100 crystals, our DFT code's and VASP's mean charges of an element differed by 0.01 e in the median, and by about 0.3 e at most, in perchlorates, where our DFT code's match a calculation with all the electrons."}, "notes": ["Sites are numbered by element in the order of the structure's list, and are given only where an element's atoms differ by 0.05 e or more.", "A Bader charge is not an oxidation state: in a salt it's usually smaller, and in an alloy it also counts how the atoms share the space.", "Our own script averages the atoms' charges, and gives any maximum of the density on a bond between two like atoms of a non-metal or metalloid to those atoms.", "Electrons between the atoms, as in an electride, count as an atom's unless the density has a maximum there.", "The remaining notes are on the crystal's structure and ground state.", "r²SCAN puts the magnetic metals Cr, Fe and Co too low in energy beside many of their compounds, so one that has been made can seem unstable, most of all where that element is among its competing phases.", "r²SCAN can give a metal moments that are too large, or that the real one lacks, and can choose the wrong order."], "structure": {"cell": {"a": 3.555, "c": 7.121}, "sites": [["Mo", "1a", 0, 0, 0], ["Fe", "1b", 0, 0, 0.5], ["Ni", "1c", 0.5, 0.5, 0], ["Ni", "1d", 0.5, 0.5, 0.5], ["Ni", "4i", 0, 0.5, 0.2537]], "relaxed_in": "r²SCAN", "starting_structure": "a calculated one from the Alexandria database"}, "values": {"mean_charges_e": {"Mo": 0.75, "Fe": 0.54, "Ni": -0.21}, "charges_of_unlike_sites_e": {"Ni1": -0.26, "Ni2": -0.16, "Ni3": -0.22}, "mean_basin_volumes_Å3": {"Mo": 12.8, "Fe": 10.3, "Ni": 11.1}}, "ground_state": {"method": "r²SCAN", "program": "our DFT code", "energy_above_hull_meV_per_atom": 74, "magnetic_order": "ferromagnetic"}, "run_times": {"this_property": ["Our DFT code, r²SCAN single point with Bader charges (8 atoms, 968 k-points, spin-polarised): 2.5 min on 4 vCPUs (Intel Xeon)."]}}